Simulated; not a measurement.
{"step": "Ru(EtCp)(dmpd)* → Ru(EtCp)* + dmpd*", "covered_by": "NH*, 10 in the cell, or 5.9 a nm²", "abbreviations": {"dmpd": "2,4-dimethylpentadienyl, C7H11", "EtCp": "ethylcyclopentadienyl, C7H9"}, "face": "Ru(10-15)", "about": "Part of a network of reactions for the thermal atomic layer deposition of Ru on itself. The slab was cut from the crystal at rev-vdW-DF2's lattice (a = 2.711, c = 4.276 Å), and is 7.2 Å thick, with its lowest 50% of atoms held. It has narrow (0001) terraces, between steps of both close-packed sorts. In rev-vdW-DF2's tests of this slab with Cl, CO and an adatom, a finer k-mesh than the energies' moved an energy of adsorption by up to 0.01 eV (0.6%), a wider cell (where the site was the same) by 0.01 eV (0.6%), and more held layers by 0.13 eV (7.0%), where the percentages are of those energies' mean size.", "method": "Plane-wave PAW DFT in our DFT code. rev-vdW-DF2 made the structures and vibrations, from starts that learned potentials proposed, and r²SCAN+rVV10, optB88-vdW and RPBE are single points on those structures. optB88-vdW is close kin to rev-vdW-DF2, so their agreement shows little. RPBE has no dispersion, so it binds large fragments too weakly, to the slab and to each other. A star marks what is adsorbed. Energies are electronic, with no zero-point energy unless they say so. PET-MAD ran with D3 dispersion. The slab is Ru100, with its lowest 50 atoms held, in a cell of 1.69 nm² by 25 Å, with a dipole correction. Its k-mesh is 2×2 shifted for structures and 2×2 shifted for energies, which are extrapolated from a Gaussian smearing of 0.2 eV. Each energy had a search for lower electronic states. rev-vdW-DF2's also tested for a magnet, and the other methods have spin only where it found one. In a bond or a structure the slab's atoms are marked (s) and the layer's (l), and z is from the slab's highest atom under the layer alone. Atoms count as bonded within 1.22 times the sum of their covalent radii plus 0.1 Å, and hollows of different stacking aren't told apart. Wavenumbers are with the slab held still, so by the reduced mass the stretch of a bond to one of its atoms is too low, by up to about half where that atom is much the lighter. The layer is held still too, so the stretch of a heavy atom's bond to one of its light atoms can be several times too low. The layer's copies are spectators, and whatever the equation names is added to them. Every structure has that same count, which stay whole on the slab but are arranged anew, and its energy is taken against the layer alone, as its own search arranged it, which needn't be the lowest way. What is added can squeeze the spectators into the rest of a small cell, which can cost more than on a wide face at this coverage. Only a metal atom that is added, bare or in a complex, may bond to spectators, and not if one of its ligands is their like. Any other bond to one counts as another species, and so as another step. Whether such a layer would form, or last at a process's temperature, isn't tested here. Each reactant and product is at its lowest found, in a cell of its own with the whole layer. But Ru(EtCp)(dmpd)* was sought by landing the free molecule, so a lower form may lie behind a barrier. A path may pass through such a form, and the values still count from the given one.", "the_layer_alone_in_rev-vdW-DF2": {"copies_by_their_bonds": {"N to 3 Ru": 8, "N to 4 Ru": 2}}, "search": "The learned potential PET-MAD began 32 scans, tried tops in 64 further arrangements of the spectators, and refined the lowest. A further search put DFT's top on the clean face among the spectators. Another search began from a low pose of Ru(EtCp)(dmpd)* that DFT had relaxed. DFT tried only the lowest few paths, and a lower one may exist. Moves between sites, of the spectators too, are taken to be faster than the step.", "known_errors": ["Against 15 barriers of small molecules on Ru, Rh, Ir and NiAl, derived from measurements (three are those of functionals that match molecular beams, one of them RPBE), the mean absolute error was 0.41 eV (46% of the mean size) in rev-vdW-DF2, 0.50 (55%) in r²SCAN+rVV10, 0.35 (39%) in optB88-vdW and 0.16 (18%) in RPBE. On average rev-vdW-DF2 put the 7 from the gas 0.56 eV (77%) too low, the 5 splittings on the surface 0.29 eV (31%) too low and the 3 recombinations 0.28 eV (22%) too high. In rev-vdW-DF2, 29 differences between them of over 0.2 eV (0.87 on average) were 58% off, and 86% had the right sign. So rev-vdW-DF2 missed our pass mark (0.2 eV and 25%, with differences under 50% off and 85% right in sign). RPBE met it. Trends between faces are barely tested. No measured case had a halogen, a precursor or a large ligand, or was on Mo or a silicide.", "In all 26 whole reactions that were checked against tabulated enthalpies (of metal halides, carbonyls and RuO₄), all four methods put the way from the gaseous precursor to the film too far uphill, by a mean 1.6 to 1.9 eV a molecule (47% to 57% of the mean size). Their spread doesn't show this error, and how it's shared among the steps is unknown.", "That check is of clean faces. Among spectators only two values were checked, water's binding among O on Ru and CO's barrier to burning among O on Rh (with 0.44 of a layer, against the measured 0.5), and the mean absolute error was 0.18 eV (20% of the mean size) in rev-vdW-DF2, 0.33 (37%) in r²SCAN+rVV10, 0.18 (21%) in optB88-vdW and 0.27 (30%) in RPBE. These are too few for a pass.", "A lower arrangement may exist. A fragment that is no step's reactant has seldom had such a start.", "Of 161 random states and tops on covered faces, a search twice as long from another seed found one lower by over 0.1 eV for 29 (18%), by 1.12 eV at most, and only a higher one for 25. It found one for 1 of the 2 that had none.", "In 14 random cases with no spin in the narrower cells, VASP's r²SCAN+rVV10 gave the saddles' heights over their two ends within 0.008 eV of this program's on average (1.0% of their mean size), and 0.04 eV at worst."], "outcome": "The top is a saddle that was converged on DFT's forces, with a negative curvature along its mode. DFT relaxations from its two sides gave the structures before and after it. Those could stop at 0.05 eV/Å, so either may be a shelf and no true minimum.", "top_above_the_reactants_eV": {"covered": {"rev-vdW-DF2": 0.76, "r²SCAN+rVV10": 0.76, "optB88-vdW": 0.71, "RPBE": 0.66, "range": "0.10 eV, 14% of their mean size (0.05 eV without RPBE)"}, "clean": {"r²SCAN+rVV10": 0.23, "optB88-vdW": 0.13, "RPBE": 0.14}}, "top_above_the_free_molecule_eV": {"covered": {"rev-vdW-DF2": -1.28, "r²SCAN+rVV10": -1.62, "optB88-vdW": -1.45, "RPBE": 1.3, "range": "2.92 eV, 207% of their mean size (0.34 eV without RPBE)", "signs": "differ, but only by RPBE's"}, "clean": {"rev-vdW-DF2": -3.93, "r²SCAN+rVV10": -4.47, "optB88-vdW": -4.04, "RPBE": -1.4}}, "rise_of_the_top_from_the_clean_face_eV": {"rev-vdW-DF2": 2.65, "r²SCAN+rVV10": 2.85, "optB88-vdW": 2.59, "RPBE": 2.7, "range": "0.26 eV, 10% of their mean size (0.26 eV without RPBE)", "signs": "agree"}, "entrance": {"about": "A rough estimate of what it costs to get through the layer. PET-MAD pressed the molecule through the layer onto the slab and lifted it off in several ways, and DFT relaxed only the highest point of the lowest one or two, with the height of its centre held and springs that keep its bonds from stretching far, which can raise it. A point whose layer then moved by over 0.8 Å is passed over, so the easiest way in may be lower. It lay 2.1 Å from the slab. That is no saddle, it includes any rearranging of the layer, and the factor has no entropy. In rev-vdW-DF2 it takes 3.2 eV/Å to hold it there, so it's on a steep slope, and the top lies elsewhere.", "above_the_free_molecule_eV": {"rev-vdW-DF2": 0.75, "r²SCAN+rVV10": 0.24, "optB88-vdW": 0.72, "RPBE": 3.64, "range": "3.40 eV, 254% of their mean size (0.51 eV without RPBE)", "signs": "agree"}, "°C": [200, 300, 400], "log10_Boltzmann_factor": {"rev-vdW-DF2": [-7.9, -6.6, -5.6], "r²SCAN+rVV10": [-2.5, -2.1, -1.8], "optB88-vdW": [-7.7, -6.4, -5.4], "RPBE": [-38.7, -32.0, -27.2], "range": [36.2, 29.9, 25.4], "range_without_RPBE": [5.4, 4.5, 3.8]}}, "rates": {"about": "By transition-state theory, at kT/h over the highest in free energy of the top and the two sides, with no tunnelling, diffusion or count of equivalent paths. Where two fragments meet, a constant is per site, and is to be multiplied by both coverages. The adsorbate's atoms vibrate harmonically on a rigid slab, with imaginary modes and those under 50 cm⁻¹ raised to that, which understates the entropy of what is loosely bound. They leave out the layer's own vibrations and the entropy of its arrangements. The products apart have no energy here, so no rise to them is counted.", "°C": [200, 300, 400], "forward": {"rev-vdW-DF2_zero_point_change_to_the_top_eV": 0.0, "rev-vdW-DF2_prefactor_over_the_top_at_300_°C_per_s": "7.0e+12", "log10_rate_constant_per_s": {"rev-vdW-DF2": [4.7, 6.1, 7.2], "r²SCAN+rVV10": [4.7, 6.1, 7.2], "optB88-vdW": [5.2, 6.6, 7.5], "RPBE": [5.8, 7.0, 7.9], "range": [1.1, 0.9, 0.7], "range_without_RPBE": [0.5, 0.5, 0.3]}}, "from_the_gas": {"about": "Of an ideal gas that is trapped at every collision, and then either leaves or takes this step, on 15 sites a nm². It assumes a free way to where the path begins, which may be a ready hole in the layer, so the real chance may be orders of magnitude lower, as by the entrance's factor.", "collisions_per_site_and_s_at_10_Pa": [4700.0, 4300.0, 4000.0], "log10_chance_per_collision_if_the_way_in_is_free": {"rev-vdW-DF2": [0.0, 0.0, 0.0], "r²SCAN+rVV10": [0.0, 0.0, 0.0], "optB88-vdW": [0.0, 0.0, 0.0], "RPBE": [-19.5, -17.1, -15.3], "range": [19.5, 17.1, 15.3], "range_without_RPBE": [0.0, 0.0, 0.0]}}}, "in_rev-vdW-DF2": {"apart": {"Ru(EtCp)(dmpd)*": "Ru to 4 Ru; C to 1 Ru (×5); H to 1 Ru"}, "along_the_path": {"before": {"eV_against_the_top_on_the_structures_mesh": -0.75, "parting_Ru1–C13_Å": 2.36, "bonded": "Ru to 3 Ru; C to 1 Ru (×5)"}, "top": {"eV_against_the_top_on_the_structures_mesh": 0.0, "parting_Ru1–C13_Å": 3.23, "bonded": "Ru to 3 Ru; C to 1 Ru (×4); C to 2 Ru"}, "after": {"eV_against_the_top_on_the_structures_mesh": -0.27, "parting_Ru1–C13_Å": 3.66, "bonded": "Ru to 4 Ru; C to 1 Ru (×4); C to 2 Ru"}}, "at_the_top": {"bonds_to_the_slab_Å": {"Ru1–Ru(s)": [2.35, 2.76, 2.83], "C2–Ru(s)": [2.23], "C5–Ru(s)": [2.24], "C10–Ru(s)": [2.31], "C12–Ru(s)": [2.18], "C13–Ru(s)": [2.27, 2.28]}, "own_bonds_Å": {"C2–C5": 1.41, "C5–C6": 1.51, "C5–C10": 1.46, "C10–C12": 1.43, "C12–C13": 1.44, "C12–C16": 1.5, "C20–C24": 1.54, "Ru1–C27": 2.32, "C24–C27": 1.5, "Ru1–C28": 2.24, "C27–C28": 1.43, "Ru1–C30": 2.16, "C28–C30": 1.44, "Ru1–C32": 2.18, "C30–C32": 1.44, "Ru1–C34": 2.24, "C27–C34": 1.44, "C32–C34": 1.43}, "bader_charge_e": -0.44, "bader_charges_e": {"Ru1": 0.32, "C2": -0.16, "C5": -0.07, "C6": 0.03, "C10": -0.11, "C12": -0.08, "C13": -0.24, "C16": 0.03, "C20": 0.03, "C24": 0.08, "C27": -0.07, "C28": -0.12, "C30": -0.11, "C32": -0.11, "C34": -0.12}, "work_function_eV": {"the_layer_alone": 3.76, "with_it": 3.46}, "wavenumbers_cm-1": "30i 31 53 63 74 76 99 110 116 129 143 160 204 212 218 223 242 279 295 304 321 333 345 356 363 395 416 425 433 527 553 581 585 629 692 734 760 767 770 773 795 809 816 826 840 860 888 917 959 963 971 991 996 1004 1009 1018 1027 1037 1044 1045 1190 1201 1209 1250 1263 1297 1313 1338 1339 1344 1345 1347 1356 1358 1374 1415 1426 1430 1438 1444 1447 1447 1453 1464 1466 2766 2903 2912 2927 2941 2960 2963 2971 2992 3003 3009 3013 3030 3034 3039 3070 3104 3107 3118 3131", "to_the_nearest_spectators_Å": ["H19–H(l) 1.95", "H3–H(l) 2.11", "H31–H(l) 2.31"], "structure_Å": "Ru1 0.00 0.00 1.48; C2 0.04 -7.59 1.70; H3 -0.92 -7.35 1.26; H4 0.19 -8.64 1.98; C5 0.84 -6.60 2.32; C6 1.77 -6.97 3.44; H7 2.11 -8.02 3.36; H8 2.65 -6.30 3.49; H9 1.23 -6.87 4.40; C10 0.58 -5.18 2.14; H11 1.42 -4.53 2.43; C12 -0.71 -4.56 2.08; C13 -0.68 -3.14 1.80; H14 -1.65 -2.62 2.00; H15 0.19 -2.59 2.17; C16 -1.97 -5.16 2.62; H17 -2.85 -4.71 2.12; H18 -2.03 -4.92 3.69; H19 -2.00 -6.25 2.53; C20 0.37 -1.26 6.09; H21 1.39 -0.88 6.24; H22 -0.33 -0.49 6.45; H23 0.25 -2.16 6.71; C24 0.12 -1.58 4.61; H25 0.82 -2.36 4.28; H26 -0.89 -1.99 4.49; C27 0.28 -0.36 3.75; C28 -0.71 0.64 3.50; H29 -1.74 0.58 3.84; C30 -0.10 1.72 2.77; H31 -0.60 2.64 2.47; C32 1.29 1.39 2.56; H33 2.03 1.99 2.04; C34 1.50 0.09 3.14; H35 2.44 -0.45 3.15; Ru(s) 0.05 0.16 -0.87; Ru(s) -2.40 0.33 0.01; Ru(s) -1.22 -1.95 -0.06; Ru(s) 1.47 -6.82 0.18; Ru(s) 0.04 -4.40 0.04; H(l) -3.72 -6.38 1.63; H(l) -2.32 -8.86 1.68; H(l) 0.67 3.60 0.79"}}, "notes": ["In RPBE the reactant lies above the free molecule at this structure, so barriers and rates from that state mean little there."], "run_times": ["a search for a fragment's layers with the learned potential PET-MAD (170 atoms): 4,888 s on 16 vCPUs (AMD EPYC).", "anneals by molecular dynamics, and relaxations with a learned potential, and not DFT (120 atoms): 128 s on one shared H100.", "relaxations with a learned potential, and not DFT (120 atoms): 1 s on one shared H100.", "rev-vdW-DF2 relaxation of a slab in our DFT code, 5 runs (120 atoms): 234 to 548 s each on 16 vCPUs (AMD EPYC, Intel Xeon).", "rev-vdW-DF2 single point on a slab in our DFT code, with a search for lower electronic states, 4 runs (120 to 155 atoms): 63 to 679 s each on 16 vCPUs (AMD EPYC).", "a search for a fragment's poses with the learned potential PET-MAD (135 atoms): 2,777 s on 16 vCPUs (AMD EPYC).", "a search for a step's saddles with the learned potential PET-MAD, 4 runs (135 to 155 atoms): 1,406 to 3,201 s each on 16 vCPUs (AMD EPYC, Intel Xeon).", "a search for a fragment's poses among spectators with the learned potential PET-MAD (155 atoms): 1,837 s on 16 vCPUs (AMD EPYC).", "rev-vdW-DF2 search for a saddle and its ends in our DFT code, with the learned potential PET-MAD choosing the steps, 2 runs (155 atoms): 2,365 to 3,264 s each on 16 vCPUs (AMD EPYC, Intel Xeon).", "r²SCAN+rVV10 single point on a slab in our DFT code, with a search for lower electronic states, 2 runs (120 to 155 atoms): 257 to 413 s each on 16 vCPUs (AMD EPYC, Intel Xeon).", "optB88-vdW single point on a slab in our DFT code, with a search for lower electronic states, 2 runs (120 to 155 atoms): 94 to 243 s each on 16 vCPUs (AMD EPYC, Intel Xeon).", "RPBE single point on a slab in our DFT code, with a search for lower electronic states, 2 runs (120 to 155 atoms): 56 to 59 s each on 16 vCPUs (AMD EPYC).", "rev-vdW-DF2 force constants of an adsorbate by finite differences in our DFT code, 6 runs (155 atoms): 1,726 to 5,480 s each on 16 vCPUs (Intel Xeon)."]}